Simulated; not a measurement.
{"formula": "Gd2PtBr2", "space_group": "R-3m", "property": "band gap", "method": {"name": "HSE06, without phonons or spin–orbit coupling", "program": "dft", "known_error": "In our tests HSE06 left no gap in two magnets that are measured to have one of about 1 eV or more."}, "notes": ["The calculation keeps the crystal's symmetry, so it could miss a gap that needs orbitals or charges to order, or atoms to pair.", "The remaining notes are on the crystal's structure and ground state.", "Without a U, r²SCAN+rVV10 can turn an insulating oxide or halide with moments into a metal."], "caution": "The crystal's structure or ground state is in some doubt; see the notes after the results.", "structure": {"cell": {"a": 3.993, "c": 30.694}, "sites": [["Gd", "6c", 0, 0, 0.3885], ["Pt", "3a", 0, 0, 0], ["Br", "6c", 0, 0, 0.2173]], "relaxed_in": "r²SCAN+rVV10", "starting_structure": "a guess, made by putting other elements into another crystal's structure, and relaxing or resizing it with learned potentials"}, "values": {"band_gap_eV": 0.0}, "ground_state": {"method": "r²SCAN+rVV10", "program": "dft", "energy_above_hull_meV_per_atom": 27, "band_gap_eV": 0.0, "band_gap_with_spin_orbit_eV": 0.0, "magnetic_order": "ferromagnetic", "kind_of_order_is_decided_in_this_method": false}, "notes_on_the_results": {"notes": ["Neither spin has a gap at the Fermi level in HSE06.", "The remaining notes are on the crystal's structure and ground state.", "The magnetic order is undecided, since the lowest states are too close to rank with confidence.", "r²SCAN+rVV10 can choose the wrong magnetic order in a metal."]}, "run_times": {"this_property": ["HSE06 single point with band energies, 2 runs (5 atoms, 98 k-points, bands at 9 k-points, spin-polarised): 38 to 55 s each on 16 vCPUs (Intel Xeon).", "PBEsol+U single point, 2 runs (5 atoms, 25 k-points, spin-polarised): 4 to 8 s each on 4 vCPUs (Intel Xeon).", "PBEsol+U search for the lowest filling of the orbitals (5 atoms, 25 k-points, spin-polarised, light settings): 4 s on 4 vCPUs (Intel Xeon).", "Together these used 26 vCPU-minutes."]}}